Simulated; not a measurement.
{"formula": "Na3CePu2S6", "space_group": "C2/m", "property": "magnetic ordering temperature, exchange couplings and magnons", "method": {"name": "r²SCAN fit to collinear orders' energies, with a classical Monte Carlo", "program": "The DFT code and UppASD 6.0.2", "known_error": "Our tests had too few crystals with such spins to give its error."}, "notes": ["These values belong to the calculated collinear order, which may well not be the real one, and another order would have others.", "Because of the f moments of Ce and Pu, none of the figures below is given as a value.", "The Curie–Weiss temperature is much rougher than an ordering temperature, and can have the wrong sign where couplings compete.", "The remaining notes are on the crystal's structure and ground state.", "r²SCAN leaves the 4f electron of trivalent Ce at the Fermi level, which can make an insulator a metal. A partly filled 4f shell has several states in r²SCAN, and a calculation can end in one that is up to 0.1 eV per atom above the lowest.", "A partly filled 5f shell has several states in r²SCAN, and a calculation can end in one that is up to 0.1 eV per atom above the lowest, with another gap and another ranking of the magnetic orders.", "r²SCAN puts the filled 5f levels of plutonium too high and the empty ones too low, so the real gap may be much wider than r²SCAN's.", "r²SCAN can choose the wrong magnetic order, or give one to a crystal that really has none."], "caution": "Some of these results are doubtful; see the notes after them.", "structure": {"cell": {"a": 7.107, "b": 12.404, "c": 7.01, "beta": 109.89}, "sites": [["Na", "2a", 0, 0, 0], ["Na", "4g", 0, 0.3328, 0], ["Ce", "2d", 0, 0.5, 0.5], ["Pu", "4h", 0, 0.1666, 0.5], ["S", "4i", 0.2393, 0, 0.7331], ["S", "8j", 0.246, 0.3314, 0.7319]], "relaxed_in": "r²SCAN", "starting_structure": "a calculated one from the Alexandria database"}, "values": {"curie_temperature_K": null}, "ground_state": {"method": "r²SCAN", "program": "dft", "energy_above_hull_meV_per_atom": 0, "magnetic_order": "ferromagnetic", "kind_of_order_is_decided_in_this_method": false}, "notes_on_the_results": {"notes": ["The couplings are from the energies of collinear orders, with the relaxed crystal held. 15 runs were made, in cells of up to 24 atoms, of which 3 are left out, for moments that changed their sizes or directions. The k-meshes have 30 to 64 points.", "They are fitted to E = −Σ J e·e over pairs of unit vectors, so a positive J favours parallel spins. There are 7 couplings, out to 7.0 Å, which take in those of longer bonds. The fit has no separate term for one bond within that reach, at 7.01 Å, so its coupling is either missing or taken in by others. They have as many terms as there are energies, so nothing tests the fit. The spins are Ce 1.0 and Pu 5.0 μB, by the orders' net moments. Spin–orbit coupling is left out, and the functional describes the f moments of Ce and Pu badly, so what follows may be far from the truth. One of the orders lies 81 meV per spin below the calculated order.", "The chief couplings in meV, each with the first atom's number of such neighbours: Ce–Pu −2.2 (4 at 4.11 Å), +2.0 (2 at 4.14 Å), −28.4 (4 at 7.01 Å); Pu–Pu +1.4 (2 at 4.11 Å), +68.4 (1 at 4.13 Å), +0.09 (2 at 7.01 Å); Ce–Ce −7.3 (2 at 7.01 Å).", "All of one atom's couplings add up to: Ce −133, Pu +12.2 meV.", "Cooled in UppASD, the model ends in another collinear order, 81 meV per spin below this order. In that state the Ce–Pu pairs at 7.01 Å that are parallel in this order have a mean cosine of −1.00, and the Ce–Ce pairs at 7.01 Å that are parallel in this order have a mean cosine of −1.00.", "In a classical Monte Carlo (UppASD) the cooled state orders at 125 K, against 483 K in mean field. That state isn't the collinear order that was calculated. In one direction its order has next to no stiffness, since its layers or chains are hardly coupled or since couplings cancel, and a lone layer or chain of such spins never quite orders. So the Monte Carlo's figure is only an estimate: the temperature at which the order spreads across the finite sample that was simulated, or across one of its layers. Whether and where the real crystal orders would depend on its anisotropy and on quantum fluctuations, which are left out. The Curie–Weiss temperature is +180 K for these classical spins.", "With the same couplings, quantum spins that all had one S would have mean-field and Curie–Weiss temperatures (S + 1)/S times as large as these classical ones. But the model's moments differ in size, and if the real spins do too, no such factor holds.", "The remaining notes are on the crystal's structure and ground state.", "The ground state's moments on plutonium are the spins alone, without the orbital moments that spin–orbit coupling brings. The real moments on plutonium, and their order, may be quite different, or they may vanish.", "The magnetic order is undecided, since the lowest states are too close to rank with confidence.", "The gap depends on the order: in r²SCAN and on the same k-points, another state, with a net moment of 1.0 μB per formula unit, has a gap that is 0.12 eV wider."]}, "run_times": {"this_property": ["r²SCAN single point, 3 runs (12 atoms, 4×4×4 k-mesh, spin-polarised): 5.5 to 9.4 min each on 4 vCPUs (Intel Xeon), summing to 23 min.", "r²SCAN single point, 12 runs (24 atoms, spin-polarised): from 2.0 min to 14 min (both of those: 30 k-points) on 16 vCPUs (Intel Xeon), summing to 80 min.", "r²SCAN single point, with its SCF unconverged (24 atoms, 32 k-points, spin-polarised): 3.8 min on 16 vCPUs (Intel Xeon).", "UppASD, classical Heisenberg Monte Carlo temperature scan with the model's ground state (3 spins and 16 couplings per cell, supercells of some thousands of spins): 29 s on 16 vCPUs (AMD EPYC).", "Together these used 24 vCPU-hours."]}}